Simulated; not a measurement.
{"formula": "Tl2SiF6", "space_group": "Fm-3m", "property": "electronic permittivity and Born charges", "method": {"name": "HSE06 perturbation theory, with the ions held, on the structure from r²SCAN", "program": "dft", "known_error": "In our tests of HSE06 on 19 crystals without moments, the electronic permittivity was typically 2% from the measured one, and at worst 35% too low."}, "notes": ["The indices and the reflectance, at normal incidence, hold well below the gap and above the vibrations, and the polarisability is by Clausius and Mossotti's relation.", "Tensors have x along a and y in the plane of a and b, and a Born tensor is that of the atom at its site's listed position, with a row for each direction of the field.", "The structure's stability wasn't tested in HSE06.", "The values leave out spin–orbit coupling.", "The remaining notes are on the crystal's structure and ground state.", "Without spin–orbit coupling, the gap in r²SCAN of a halide of Tl or Pb is typically about 10% too narrow.", "With spin–orbit coupling a gap in r²SCAN is usually too narrow, so it needn't be nearer the real one than the gap without."], "structure": {"cell": {"a": 8.442}, "sites": [["Tl", "8c", 0.25, 0.25, 0.25], ["Si", "4a", 0, 0, 0], ["F", "24e", 0.2013, 0, 0]], "relaxed_in": "r²SCAN", "starting_structure": "a calculated one from the Materials Project"}, "values": {"electronic_permittivity": 2.47, "refractive_index": 1.57, "principal_refractive_indices": [1.57, 1.57, 1.57], "birefringence": 0.0, "reflectance_below_the_gap": 0.049, "electronic_polarisability_Å3_per_formula_unit": 11.8, "electronic_permittivity_tensor": [[2.47, 0, 0], [0, 2.47, 0], [0, 0, 2.47]], "born_charges_e": [{"site": "Tl", "mean": 1.68}, {"site": "Si", "mean": 3.33}, {"site": "F", "mean": -1.12, "tensor": [[-1.15, 0, 0], [0, -1.1, 0], [0, 0, -1.1]]}]}, "measured": ["The measured refractive index is 1.546, on a powder (Swanson et al., NBS Circular 539, 1956).", "An index that is measured with visible or near-infrared light lies above its long-wavelength limit, and the more so the nearer the light is to the gap."], "ground_state": {"method": "r²SCAN", "program": "dft", "energy_above_hull_meV_per_atom": 0, "magnetic_order": "none"}, "run_times": {"this_property": ["HSE06 single point (9 atoms, 16 k-points): 3 s on 16 vCPUs (AMD EPYC).", "HSE06 DFPT permittivity and Born charges with their ground state (9 atoms, 16 k-points, further k-points of its own for the field's response): 14 s on 16 vCPUs (AMD EPYC).", "Together these used 4.5 vCPU-minutes."]}}